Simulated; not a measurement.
{"formula": "Y4Se3", "space_group": "R-3m", "property": "band gap", "method": {"name": "HSE06, without phonons or spin–orbit coupling", "program": "dft", "known_error": "In our tests HSE06 closed several narrow gaps, of up to 0.3 eV, and an optical one of 0.75 eV. A zero can also be false where the real crystal has a lower symmetry."}, "notes": ["The calculation keeps the crystal's symmetry, so it could miss a gap that needs orbitals or charges to order, or atoms to pair."], "structure": {"cell": {"a": 3.954, "c": 39.534}, "sites": [["Y", "6c", 0, 0, 0.1306], ["Y", "6c", 0, 0, 0.3786], ["Se", "3a", 0, 0, 0], ["Se", "6c", 0, 0, 0.2465]], "relaxed_in": "r²SCAN+rVV10", "starting_structure": "a calculated one from the Alexandria database"}, "values": {"band_gap_eV": 0.0}, "ground_state": {"method": "r²SCAN+rVV10", "program": "dft", "energy_above_hull_meV_per_atom": 22, "band_gap_eV": 0.0, "magnetic_order": "none"}, "run_times": {"this_property": ["HSE06 single point with band energies (7 atoms, 100 k-points, bands at 9 k-points): 28 min on 16 vCPUs (AMD EPYC)."]}}